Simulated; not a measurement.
{"formula": "BaAuIn2Al", "space_group": "I4mm", "property": "optical response and colour of a metal", "method": {"name": "r²SCAN", "program": "dft", "known_error": "In our tests on 21 metals, its reflectance near 633 nm missed the measured one by 4 percentage points in the median, but by 19 to 28 in copper, TiN and AuAl₂, and in an earlier test by 38 in VN."}, "notes": ["The spectrum is that of independent particles, without local fields or spin–orbit coupling. The free electrons' damping isn't calculated, but taken as 0.1 eV. The transitions between bands are smeared by 0.1 eV, and their lifetimes, which would smooth peaks and dips, are left out.", "A reflectance is a flat surface's at normal incidence, and the colour is that of its mirror reflection in daylight. They and ε are means over polarisations. The film is free-standing and has that mean ε, and the sunlight is AM1.5G. The sphere is far smaller than the wavelength, and a value for a range is a mean over photon energy. The dip is the lowest clear local minimum from 390 to 750 nm, and its place is only rough.", "r²SCAN puts the filled d bands of Au too high, so any transitions from them begin too low, in a true metal by some tenths of an eV.", "The lowest plasmon is taken as the first energy at which ε₁ rises through zero with an ε₂ under 2, or under 5 if that zero is sharp. The strongest peak of energy loss can lie far higher. Over 8 eV ε₁ often grazes zero, so the plasmon can be many eV wide, and another zero could have counted. Its energy hasn't been tested against measurement."], "values": {"unscreened_plasma_energy_of_free_electrons_eV": 5.22, "least_unscreened_plasma_energy_over_polarisations_eV": 4.82, "polarisation_of_plasmon_and_onset": "across c", "lowest_plasmon_eV": 10.96, "interband_onset_eV": null, "reflectance_percent": {"450 nm": 53, "550 nm": 54, "633 nm": 60, "650 nm": 60}, "permittivity_at_633_nm": {"ε1": -6.9, "ε2": 15}, "dip_in_reflectance": {"wavelength_nm": 500, "reflectance_percent": 51}, "interband_ε2": {"0.5 eV": 31, "0.75 eV": 25, "1 eV": 22, "1.25 eV": 26, "1.5 eV": 32, "2 eV": 15, "3 eV": 14, "5 eV": 4.7}, "plasmonic_quality_−ε1/ε2_at_633_nm": 0.45, "colour_CIELAB": {"L*": 79, "a*": 5, "b*": 2, "C*": 5}, "sunlight_absorbed_by_an_opaque_piece_percent": 38, "daylight_through_a_10_nm_film_percent": 30, "width_of_hyperbolic_range_eV": 0.0, "absorption_of_a_small_sphere_in_water_um2_per_um3": {"400 to 700 nm": 17, "700 to 1350 nm": 5.8}, "mean_interband_ε2_from_800_to_2500_nm": 26}, "structure": {"cell": {"a": 4.713, "c": 11.73}, "sites": [["Ba", "2a", 0, 0, 0], ["Au", "2a", 0, 0, 0.392], ["In", "4b", 0, 0.5, 0.2512], ["Al", "2a", 0, 0, 0.6078]], "relaxed_in": "r²SCAN", "starting_structure": "a calculated one from the Open Quantum Materials Database"}, "ground_state": {"method": "r²SCAN", "program": "dft", "energy_above_hull_meV_per_atom": 45, "magnetic_order": "none"}, "notes_on_the_results": {"notes": ["The free electrons' plasma energy is 5.22 eV (5.4 across c and 4.8 along c). The plasmon is given for light polarised across c, where the crystal conducts best. That polarisation's ε₁ first rises through zero at 1.02 eV, but with an ε₂ of 25 that is too damped to count as a plasmon. The lowest zero that is sharp, or has little loss, is the plasmon at 10.96 eV.", "Up to 8 eV, the mean ε₂ of the transitions between bands has a local peak of 35 at 1.4 eV. For light polarised across c, the ε₂ of the transitions between bands is already over 1 at 0.3 eV, the lowest energy that is looked at, so no onset is given. A clear window, in which it stays under 1 just above the plasmon, is looked for only where the plasmon lies under 5 eV.", "At 633 nm, by axis, ε is −12 + 16i across c and 3.5 + 14i along c. Depending on the polarisation, it reflects 68% across c and 44% along c, a contrast of 24 points.", "The absorption of a small sphere of it in water has no strong, clear peak between 0.5 and 5 eV, but rises to 114 μm² per μm³ by 5 eV. The sphere's plasmon needs ε₁ near −3.5 and a small ε₂.", "From 1.68 eV to 2.93 eV, ε₁ is negative for one polarisation and positive for another, and that is the widest of several such stretches. But to count as hyperbolic it has to be larger in size than ε₂ in both, and no such range is 0.05 eV wide. Within that stretch it comes nearest at 1.88 eV, where ε is −14 + 18i across c and 3.4 + 13i along c."]}, "run_times": {"this_property": ["r²SCAN single point with independent-particle optics (5 atoms, 512 k-points, 72 bands, k·p interpolation between the k-points): 55 s on 4 vCPUs (AMD EPYC)."]}}